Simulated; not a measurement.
{"material": "amorphous SiO₂/largely crystalline HfO₂ with an oxide layer of 50% Ce and 50% In", "family": "dipole layers between amorphous silica and largely crystalline hafnia", "design": {"dopant": "Ce", "codopant": "In", "share": 50}, "added_cations_1e14_per_cm2": {"Ce": 3.63, "In": 3.63}, "method": "Learned potentials made this structure. NEP89 quenched the two films, and PET-MAD relaxed them, and then, with every mass set to 25 u, melted the middle of the stack at 5000 K, held it at 3200 K for 4.5 ps, cooled it to 1400 K in 9 ps and then to 100 K, and relaxed it. r²SCAN at 500 eV (PAW, Γ point, dipole correction) then relaxed it for up to 12 steps, towards 0.12 eV/Å. Atoms tagged 0 stayed where the potentials put them, and those tagged 2 moved as one body. The undoped stacks' and crystalline oxides' values were calculated beforehand in the DFT code, with the same PAW files. A threshold shift is the vacuum step of a blank, which is the same stack with a layer of HfO₂, less this stack's.", "check_against_measurements": "This method missed its check: for six elements, differences between mean shifts were 0.32 V off, where 0.25 was allowed and predicting no change gives 0.44. That supports a large change's direction, and not its size. The other quantities are unchecked. No measured shift was compared for Ce. No measured shift was compared for In.", "limits": "There is no silicon channel, gate metal or fixed charge, and the layer was put at the interface by hand. The potentials have no explicit long-range electrostatics. PET-MAD's energies favour large dipoles more than r²SCAN's do, so it probably exaggerates differences between layers. The slab's free faces can set its gap. The melt's height is fixed by an assumed volume for each oxide, which the added thickness mostly repeats.", "note": "This is one small glass. Its step scatters from glass to glass by 0.6 to 1.2 V, depending on the layer, so only the mean of many is a prediction. A state's shares are as the DFT code divides it among the atoms, and another division would give other shares.", "zero_of_the_shifts": "The blank only adds HfO₂ to HfO₂, which should shift nothing, yet its vacuum step lies 0.26 ± 0.05 V from that of the stack with no layer, for an unknown cause. So the zero of these shifts is unsure by about that much, and those from the blank were mostly more negative than the measured ones.", "threshold_shift_of_all_cells_V": {"mean": -0.339, "standard_error": 0.061, "cells": 121, "mean_from_the_stack_with_no_layer": -0.083}, "r2SCAN": {"vacuum_step_hafnia_less_silica_eV": -1.492, "slab_gap_eV": 1.002, "highest_filled_state_shares": {"Si": 0.0, "O": 0.93, "Hf": 0.03, "In": 0.03, "Ce": 0.02}, "lowest_empty_state_shares": {"Si": 0.0, "O": 0.04, "Hf": 0.0, "In": 0.0, "Ce": 0.95}, "threshold_shift_V": -0.135, "largest_force_left_eV_per_angstrom": 0.504, "dopants": {"Ce": {"effective_coordination_number": 4.74, "oxygen_bond_angstrom": 2.217, "share_of_its_oxygens_on_Si": 0.22, "share_of_its_oxygens_on_Hf": 0.78}, "In": {"effective_coordination_number": 4.3, "oxygen_bond_angstrom": 2.099, "share_of_its_oxygens_on_Si": 0.22, "share_of_its_oxygens_on_Hf": 0.78}}, "Si_O_Si_bridges": 42, "oxygens_on_one_Si": 12, "O_O_bonds": 0}, "structure_from_the_learned_potentials": {"cell_angstrom": [10.5, 10.5, 29.0], "elements": "Si Si O O Si O O Si O Si Si Si O O O O Si Si O O O O Si O O O O O Si O Si O O O O O Si O Si O Si O O O O O O O O O Si O Si Si Si Si O Si O O O O O Si Si O O O O O O Si O O O O O O Hf O O O O O Hf O O Hf O Hf O O Hf O O O Hf Hf O Hf Hf O O Hf O O O O Hf Hf O Hf Hf Hf O O O O Hf O O O O O O O Hf O Hf Hf O O Hf O O O O Hf Hf Hf O Hf O O O In In In O O O O In O Ce O Ce O Ce O O O O O O Ce", "tags": "1001111011100101110100101010010110101001110001111110100011100001001110101122122121122222211111211212222112122221212111122211111121222121212111221111111111111111111111", "positions_angstrom": [[4.379, 3.917, 14.504], [10.06, 7.42, 6.202], [2.42, 7.739, 7.34], [3.41, 7.963, 9.668], [8.691, 2.321, 11.256], [0.751, 3.573, 9.345], [4.18, 4.225, 9.958], [6.4, 3.985, 6.748], [6.802, 8.079, 11.417], [1.387, 2.033, 11.635], [6.141, 9.404, 12.007], [7.18, 6.887, 5.896], [9.618, 8.591, 7.254], [1.807, 6.221, 13.991], [2.889, 2.609, 8.264], [0.61, 9.407, 9.557], [0.273, 4.996, 10.016], [7.997, 4.771, 9.395], [6.654, 5.325, 5.806], [7.305, 5.984, 10.224], [2.307, 5.9, 5.545], [6.117, 7.909, 5.165], [3.526, 4.414, 11.468], [0.992, 3.598, 6.738], [2.29, 3.393, 11.542], [8.722, 7.001, 5.336], [9.367, 7.711, 10.561], [6.251, 1.048, 8.312], [8.091, 9.01, 7.619], [4.347, 4.218, 12.877], [3.432, 8.661, 8.19], [1.954, 0.964, 10.507], [3.686, 7.556, 15.549], [0.709, 1.144, 8.186], [8.088, 3.58, 10.462], [4.889, 4.062, 7.318], [8.019, 7.055, 11.245], [2.571, 5.163, 8.019], [4.986, 8.916, 5.79], [1.251, 6.249, 9.652], [1.553, 0.154, 9.155], [1.452, 7.979, 11.51], [0.806, 8.001, 5.298], [0.138, 6.085, 6.963], [6.625, 2.439, 6.167], [8.186, 1.106, 10.328], [5.93, 10.458, 10.776], [6.207, 6.696, 17.364], [10.293, 2.244, 11.372], [9.474, 5.312, 9.136], [2.35, 7.032, 10.476], [2.778, 10.134, 8.183], [0.038, 8.759, 10.93], [1.266, 2.675, 8.073], [3.678, 4.028, 8.385], [6.469, 0.862, 6.687], [3.188, 6.046, 11.477], [7.71, 9.985, 14.644], [9.341, 10.048, 15.003], [7.447, 4.266, 7.948], [7.717, 10.283, 6.631], [4.834, 8.659, 7.396], [3.55, 8.438, 5.103], [6.985, 0.329, 9.607], [1.484, 5.181, 6.793], [7.299, 7.582, 7.381], [0.121, 5.055, 11.618], [7.725, 9.48, 9.093], [7.187, 9.919, 13.147], [5.354, 0.035, 5.763], [4.712, 9.099, 12.643], [2.321, 7.546, 5.726], [9.544, 4.404, 14.469], [5.87, 4.363, 15.116], [3.638, 4.359, 23.845], [6.083, 7.853, 23.893], [3.457, 6.217, 17.778], [6.403, 6.101, 22.081], [7.52, 0.853, 22.361], [2.091, 7.546, 20.144], [3.682, 6.098, 21.885], [10.06, 9.749, 12.054], [10.234, 8.271, 19.83], [8.937, 9.601, 21.884], [7.52, 4.352, 22.367], [8.891, 7.853, 23.842], [3.637, 0.854, 23.836], [2.272, 7.85, 22.363], [6.078, 0.848, 23.886], [10.281, 5.891, 13.457], [7.372, 0.647, 20.295], [4.263, 2.352, 14.899], [8.557, 9.487, 19.723], [6.538, 1.684, 17.425], [8.885, 0.855, 23.837], [9.395, 9.814, 17.794], [7.314, 5.955, 19.039], [10.185, 6.101, 23.47], [7.539, 7.782, 20.219], [2.272, 4.352, 22.367], [4.936, 9.599, 23.465], [6.402, 2.603, 22.079], [1.157, 9.602, 22.083], [3.826, 6.438, 19.758], [9.482, 2.293, 16.104], [6.082, 4.348, 23.897], [9.038, 6.62, 18.115], [8.93, 2.606, 21.885], [4.934, 6.1, 23.473], [2.268, 0.853, 22.365], [3.681, 2.609, 21.886], [4.786, 1.323, 16.55], [7.523, 7.851, 22.366], [10.2, 2.521, 20.09], [1.152, 6.1, 22.076], [7.321, 0.977, 15.223], [10.39, 6.974, 15.243], [5.056, 1.726, 19.848], [8.374, 0.911, 17.043], [8.889, 4.359, 23.843], [3.684, 9.599, 21.88], [1.151, 2.602, 22.075], [10.236, 0.448, 20.06], [2.473, 0.823, 20.291], [4.961, 10.108, 15.611], [1.261, 2.37, 18.688], [5.035, 4.926, 17.153], [10.346, 4.488, 19.577], [10.184, 9.6, 23.472], [0.376, 6.444, 19.025], [0.833, 7.849, 23.893], [0.828, 0.853, 23.894], [4.934, 2.601, 23.472], [1.832, 9.187, 14.375], [0.832, 4.349, 23.893], [7.636, 4.357, 20.278], [3.641, 7.852, 23.835], [5.382, 10.189, 19.729], [10.182, 2.602, 23.47], [1.967, 6.482, 16.077], [8.893, 2.259, 18.604], [3.223, 2.637, 19.552], [6.408, 9.6, 22.073], [8.931, 6.103, 21.884], [5.32, 5.195, 19.323], [0.414, 10.477, 13.741], [6.758, 2.8, 19.239], [0.003, 3.508, 17.381], [6.803, 9.668, 18.401], [8.536, 6.547, 12.698], [6.994, 4.325, 17.675], [3.484, 4.811, 15.547], [9.324, 8.091, 16.508], [8.066, 2.38, 12.754], [3.131, 8.003, 13.474], [4.732, 8.224, 19.508], [1.331, 9.657, 19.342], [2.679, 4.444, 20.218], [7.862, 3.268, 14.635], [4.141, 10.491, 18.066], [7.369, 8.781, 15.703], [4.116, 3.08, 17.735], [1.547, 1.505, 13.136], [1.106, 7.799, 17.561], [0.957, 5.238, 17.308], [5.174, 8.515, 16.923]]}, "structure_after_r2SCAN": {"cell_angstrom": [10.5, 10.5, 29.0], "elements": "Si Si O O Si O O Si O Si Si Si O O O O Si Si O O O O Si O O O O O Si O Si O O O O O Si O Si O Si O O O O O O O O O Si O Si Si Si Si O Si O O O O O Si Si O O O O O O Si O O O O O O Hf O O O O O Hf O O Hf O Hf O O Hf O O O Hf Hf O Hf Hf O O Hf O O O O Hf Hf O Hf Hf Hf O O O O Hf O O O O O O O Hf O Hf Hf O O Hf O O O O Hf Hf Hf O Hf O O O In In In O O O O In O Ce O Ce O Ce O O O O O O Ce", "tags": "1001111011100101110100101010010110101001110001111110100011100001001110101122122121122222211111211212222112122221212111122211111121222121212111221111111111111111111111", "positions_angstrom": [[4.186, 3.662, 14.284], [10.06, 7.42, 6.202], [2.42, 7.739, 7.34], [3.388, 7.958, 9.667], [8.618, 2.249, 11.24], [0.731, 3.576, 9.325], [4.193, 4.172, 9.93], [6.4, 3.985, 6.748], [6.631, 7.985, 11.294], [1.314, 2.011, 11.57], [5.762, 9.214, 11.787], [7.18, 6.887, 5.896], [9.618, 8.591, 7.254], [1.571, 6.334, 13.845], [2.889, 2.609, 8.264], [0.561, 9.436, 9.591], [0.258, 5.002, 9.984], [8.004, 4.739, 9.386], [6.654, 5.325, 5.806], [7.298, 5.925, 10.215], [2.307, 5.9, 5.545], [6.117, 7.909, 5.165], [3.458, 4.369, 11.38], [0.992, 3.598, 6.738], [2.184, 3.386, 11.476], [8.722, 7.001, 5.336], [9.311, 7.733, 10.598], [6.251, 1.048, 8.312], [8.091, 9.01, 7.619], [4.33, 4.004, 12.705], [3.432, 8.661, 8.19], [1.971, 0.939, 10.508], [3.282, 7.414, 15.543], [0.709, 1.144, 8.186], [8.077, 3.521, 10.437], [4.889, 4.062, 7.318], [7.934, 7.058, 11.203], [2.571, 5.163, 8.019], [4.986, 8.916, 5.79], [1.244, 6.263, 9.721], [1.544, 0.14, 9.15], [1.435, 8.02, 11.544], [0.806, 8.001, 5.298], [0.138, 6.085, 6.963], [6.625, 2.439, 6.167], [7.932, 1.02, 10.484], [5.634, 10.276, 10.561], [5.983, 6.215, 17.14], [10.22, 2.106, 11.233], [9.462, 5.313, 9.102], [2.365, 7.05, 10.555], [2.778, 10.134, 8.183], [0.012, 8.764, 10.967], [1.266, 2.675, 8.073], [3.678, 4.028, 8.385], [6.469, 0.862, 6.687], [3.159, 5.971, 11.459], [7.172, 9.88, 14.459], [8.775, 10.102, 14.813], [7.447, 4.266, 7.948], [7.717, 10.283, 6.631], [4.834, 8.659, 7.396], [3.55, 8.438, 5.103], [6.853, 0.246, 9.599], [1.484, 5.181, 6.793], [7.299, 7.582, 7.381], [-0.026, 4.97, 11.571], [7.72, 9.472, 9.093], [6.694, 9.859, 12.965], [5.354, 0.035, 5.763], [4.318, 8.836, 12.35], [2.321, 7.546, 5.726], [9.347, 4.327, 14.405], [5.641, 4.137, 14.969], [3.348, 3.815, 23.61], [5.794, 7.309, 23.657], [3.222, 5.725, 17.562], [6.114, 5.557, 21.845], [7.23, 0.31, 22.125], [1.774, 6.962, 19.93], [3.393, 5.554, 21.649], [10.032, 9.72, 12.122], [9.936, 7.767, 19.596], [8.647, 9.057, 21.648], [7.231, 3.808, 22.131], [8.601, 7.31, 23.606], [3.347, 0.31, 23.6], [1.982, 7.306, 22.127], [5.789, 0.305, 23.65], [10.126, 5.821, 13.349], [7.088, 0.128, 20.059], [4.135, 2.088, 14.647], [8.256, 8.962, 19.513], [6.326, 0.998, 17.43], [8.595, 0.312, 23.602], [9.072, 9.384, 17.573], [7.069, 5.46, 18.827], [9.895, 5.557, 23.234], [7.275, 7.201, 20.008], [1.982, 3.809, 22.131], [4.647, 9.055, 23.229], [6.112, 2.06, 21.843], [0.867, 9.058, 21.847], [3.541, 5.917, 19.536], [9.273, 1.969, 15.838], [5.793, 3.804, 23.661], [8.762, 6.14, 17.869], [8.641, 2.063, 21.649], [4.644, 5.556, 23.237], [1.979, 0.309, 22.129], [3.392, 2.065, 21.65], [4.724, 0.896, 16.163], [7.234, 7.307, 22.13], [9.937, 1.982, 19.871], [0.863, 5.557, 21.84], [6.669, 0.83, 15.123], [10.142, 6.852, 15.16], [4.773, 1.226, 19.684], [8.16, 0.529, 16.787], [8.599, 3.815, 23.607], [3.395, 9.055, 21.644], [0.862, 2.058, 21.84], [9.966, -0.061, 19.827], [2.237, 0.252, 20.016], [4.462, 9.669, 15.186], [1.019, 1.853, 18.452], [4.77, 4.448, 16.954], [10.081, 3.987, 19.305], [9.894, 9.057, 23.236], [0.126, 5.958, 18.812], [0.544, 7.305, 23.657], [0.538, 0.309, 23.658], [4.644, 2.058, 23.236], [1.331, 9.653, 14.809], [0.542, 3.805, 23.657], [7.374, 3.833, 20.037], [3.351, 7.308, 23.599], [5.069, 9.712, 19.526], [9.893, 2.058, 23.234], [1.729, 6.157, 15.873], [8.68, 1.77, 18.352], [2.968, 2.099, 19.282], [6.118, 9.056, 21.837], [8.641, 5.56, 21.648], [5.089, 4.726, 19.086], [-0.065, 10.802, 13.799], [6.483, 2.28, 19.056], [-0.17, 3.088, 17.216], [6.499, 8.962, 18.294], [8.394, 6.581, 12.687], [6.744, 3.761, 17.395], [3.214, 4.508, 15.288], [8.791, 7.672, 16.353], [8.118, 2.269, 12.794], [2.755, 8.684, 13.793], [4.328, 7.766, 19.263], [1.047, 9.109, 19.039], [2.435, 3.904, 19.956], [7.682, 3.192, 14.627], [4.044, 10.044, 17.754], [6.971, 8.621, 15.511], [3.94, 2.541, 17.471], [1.387, 1.53, 13.107], [0.936, 7.402, 17.471], [0.694, 4.864, 17.059], [4.917, 8.084, 16.809]]}, "run_times": ["melt and quench of 2 cells with the learned potential PET-MAD, 64 runs (166 atoms): 2,064 to 6,425 s each on 4 vCPUs (AMD EPYC, Intel Xeon).", "r²SCAN relaxation, 127 runs (166 atoms): 439 to 4,465 s each on 16 vCPUs (AMD EPYC, Intel Xeon).", "HSE06 single point, 4 runs (166 atoms): 802 to 1,595 s each on 16 vCPUs (AMD EPYC, Intel Xeon).", "r²SCAN relaxation, with no result as it passed its time limit: 21,604 s on 16 vCPUs (AMD EPYC)."]}